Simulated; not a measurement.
{"formula": "Rb2MnF6", "space_group": "Fm-3m", "property": "lattice thermal conductivity", "of": {"temperature_K": 300}, "method": {"name": "the phonons' Boltzmann equation with three-phonon, four-phonon and isotope scattering but none by spins, and wave-like tunnelling between branches, on forces from r²SCAN+U", "program": "The DFT code, phono3py 4.13 and FourPhonon 1.3, with our own scripts for the force constants", "known_error": "In our tests near 300 K, some in PBEsol, crystals that were too anharmonic for this method or had imaginary modes came out at 0.3 to 4 times the measured value."}, "notes": ["The forces are those of the ferromagnetic state that was calculated, at 0 K. Heat that the spins carry is left out, and so is their scattering of phonons. That scattering would lower the lattice's part, above all where the spins are disordered. In our test at 300 K, MnF₂, MnO and MnTe, and NiO and Fe₂O₃ with a U, came out at 0.7 to 1.4 times their measured conductivities, but Cr₂O₃ at 3.4 times.", "Wavevectors q are in the reciprocal axes of the conventional cell.", "The remaining notes are on the crystal's structure and ground state.", "In our tests on five chlorides and bromides, the gap in r²SCAN with a U was up to 1.5 eV too narrow. We have tested no fluoride, whose gap may be several eV too narrow.", "r²SCAN+U can choose the wrong magnetic order, or give one to a crystal that really has none."], "caution": "Some of these results are doubtful; see the notes after them.", "structure": {"cell": {"a": 8.472}, "sites": [["Rb", "8c", 0.25, 0.25, 0.25], ["Mn", "4a", 0, 0, 0], ["F", "24e", 0.214, 0, 0]], "relaxed_in": "r²SCAN+U (U = 1.7 eV on Mn)", "starting_structure": "a measured one from the Crystallography Open Database"}, "values": {"conductivity_W_per_m_K": null}, "ground_state": {"method": "r²SCAN+U", "program": "dft", "energy_above_hull_meV_per_atom": 0, "magnetic_order": "ferromagnetic", "kind_of_order_is_decided_in_this_method": false}, "notes_on_the_results": {"notes": ["The conductivity isn't settled, since at 300 K the calculated widths of its phonons are on average 9.8% of their frequencies, and we trust this perturbation theory only up to 8%. Without four-phonon scattering, whose calculated rates are unsure once they are so high, the mean width would be 1.1%. The fitted force constants give no imaginary phonon.", "The solution itself came to 1.13 W/(m K), as a mean over directions. That and the figures below may be far off, and count as no values. In our tests, crystals that were too anharmonic mostly came out at 0.4 to 0.9 times their measured conductivities, but CuI at 4 times. The force constants were fitted to the forces in 56 randomly displaced supercells, with Born charges found by perturbation theory with PBEsol+U, on the crystal as relaxed in that, with a U of 3.9 eV on Mn.", "The heat capacity is 2.07 MJ/(m³ K). In displacements as large as classical thermal motion's, the cubic forces are 19% of the harmonic ones. The strongest bonds set that figure, which says little of a loosely held atom. Over all the modes, most of which carry little heat, the phonons' widths are on average 9.8% of their frequencies, and would be 1.1% without four-phonon scattering. Four-phonon collisions make 33% of the scattering of those that carry the heat.", "Half of the heat is carried by phonons below 42 cm⁻¹, and nine tenths below 73, in a spectrum that reaches 671 and whose widest gap runs from 337 to 502. Half is carried by free paths of over 8.3 nm, in modes that hold 2.4% of the heat capacity. Half is carried by phonons that are faster than 1.6 km/s, and half by those that live longer than 4.5 ps. These medians follow whichever modes still carry the heat, so more scattering can raise them.", "By frequency, in steps of 20 cm⁻¹ from zero, the shares of the heat are 14, 31, 36, 12, 1 and 3%, with 4% above 120. By branch, counted from the lowest at each wavevector, the first 6 carry 26, 29, 33, 1, 3 and 1%, and the other 21 together 7%.", "These are the 8 modes with the largest shares of the heat on this mesh of 1,331 wavevectors, each with its number of equivalent wavevectors, its frequency, speed and lifetime, and their joint share: branch 3 at q = (3/11, 1/11, 1/11), ×24, 35 cm⁻¹, 2.8 km/s, 8.1 ps, 4.2%; branch 3 at q = (1/11, 1/11, 1/11), ×8, 19 cm⁻¹, 3.0 km/s, 12 ps, 3.4%; branch 3 at q = (2/11, 0, 0), ×6, 21 cm⁻¹, 2.9 km/s, 16 ps, 3.0%; branch 3 at q = (2/11, 2/11, 0), ×12, 30 cm⁻¹, 2.9 km/s, 9.7 ps, 2.8%; branch 3 at q = (5/11, 3/11, 1/11), ×48, 59 cm⁻¹, 2.4 km/s, 3.6 ps, 2.3%; branch 3 at q = (4/11, 2/11, 0), ×24, 46 cm⁻¹, 2.6 km/s, 5.0 ps, 2.0%; branch 3 at q = (3/11, 3/11, 1/11), ×24, 45 cm⁻¹, 2.7 km/s, 4.6 ps, 2.0%; branch 3 at q = (5/11, 1/11, 1/11), ×24, 53 cm⁻¹, 2.6 km/s, 4.7 ps, 1.8%. The modes nearest Γ also stand for the longer waves that the mesh misses, so their shares, and those of the lowest frequencies, depend on the mesh. The four-phonon rates are sampled at random, so the lifetime and share of a mode that is scattered mostly that way can be far off.", "It would be 109% higher without four-phonon scattering, the same with one isotope of each element, and 1% higher by relaxation times. The rise without four-phonon scattering is more than those collisions' share suggests, partly since it rests on modes with little other scattering, which are sampled coarsely. Tunnelling between modes gives 16% of it, or 0.18 W/(m K), which is left out of the shares of the heat above. Our own correction for the longest sound waves, which phono3py's mesh samples poorly, gives 6% of the conductivity. In grains of 100 nm, whose walls scatter every phonon, it is 1.02 W/(m K), or 90% as much. That includes 0.18 W/(m K) of tunnelling, which was calculated again with the walls' scattering added to the modes' widths. Of the heat in those grains, tunnelling aside, half is carried below 45 cm⁻¹ and nine tenths below 76, and the lowest three branches carry 86%. Tunnelling isn't calculated again for the mean values without four-phonon scattering and with one isotope of each element, but is held at 0.18 W/(m K).", "By the fitted force constants, the lowest optical mode at Γ is 80 cm⁻¹, with 100% of its kinetic energy on F; and the lowest mode of the waves that double the cell, at L, is 39 cm⁻¹, moving the atoms mostly across the wavevector, with 47% of its kinetic energy on Rb, 35% on F and 19% on Mn. Under 40 cm⁻¹ the fit can be off by tens of cm⁻¹, and can hide a weak instability. A mode can be low because its atoms are heavy, so these shares needn't show which atom is held most loosely.", "At 300 K its phonons are strongly damped. Heat then also shifts their frequencies, which is left out, and can change the value by a third or more.", "A separate calculation of its harmonic spectrum, by frozen waves, found no imaginary mode at its own wavevectors.", "The remaining notes are on the crystal's structure and ground state.", "The magnetic order is undecided, since the lowest states are too close to rank with confidence.", "The gap depends on the order: in r²SCAN+U and on the same k-points, another state, with opposed spins and no net moment, has a gap that is 0.06 eV wider."]}, "run_times": {"this_property": ["Drawing of randomly displaced supercells: 1 s on 4 vCPUs (AMD EPYC).", "r²SCAN+U single point, 44 runs (spin-polarised): from 8 s to 17 s (both of those: 45 atoms, 4 k-points) on 16 vCPUs (AMD EPYC), summing to 8.0 min.", "r²SCAN+U single point, 16 runs (spin-polarised): from 15 s (27 atoms, 2×2×2 k-mesh) to 21 s (36 atoms, 4 k-points) on 4 vCPUs, summing to 4.9 min.", "PBEsol+U single point, 2 runs (9 atoms, spin-polarised): 7 s (4×4×4 k-mesh) and 8 s (6×6×6 k-mesh) on 4 vCPUs (AMD EPYC).", "PBEsol+U relaxation (9 atoms, 4×4×4 k-mesh, spin-polarised, 5 steps): 10 s on 4 vCPUs (AMD EPYC).", "PBEsol+U single point with band energies, 3 runs (9 atoms, 6×6×6 k-mesh, spin-polarised): from 8 s (bands at 11 k-points) to 11 s (bands at 32 k-points) on 4 vCPUs, summing to 27 s.", "PBEsol+U DFPT permittivity and Born charges with their ground state (9 atoms, 4×4×4 k-mesh, further k-points of its own for the field's response, spin-polarised): 19 s on 4 vCPUs (AMD EPYC).", "phono3py and FourPhonon, phonon Boltzmann transport with three-phonon scattering and randomly sampled four-phonon processes, after a fit of force constants to given forces (9 atoms, 1,331 three-phonon q-points): 74 s on 16 vCPUs (Intel Xeon).", "Together these used 2.9 vCPU-hours."]}}